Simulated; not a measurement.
{"fragment": "HMe-amd", "formula": "C4H10N2", "abbreviations": {"HMe-amd": "N,N'-dimethylacetamidine, C4H10N2"}, "face": "Ir(111)", "about": "Part of a network of reactions for the thermal atomic layer deposition of Ir on itself. The slab was cut from the crystal at rev-vdW-DF2's lattice (a = 3.859 Å), and is 11.1 Å thick, with its lowest 67% of atoms held. In rev-vdW-DF2's tests of this slab with Cl, CO and an adatom, a finer k-mesh than the energies' moved an energy of adsorption by up to 0.02 eV (1.0%), a wider cell (where the site was the same) by 0.05 eV (2.3%), and more held layers by 0.06 eV (2.9%), where the percentages are of those energies' mean size.", "method": "Plane-wave PAW DFT. rev-vdW-DF2 made the structures and vibrations, from starts that learned potentials proposed, and r²SCAN+rVV10, optB88-vdW and RPBE are single points on those structures. optB88-vdW is close kin to rev-vdW-DF2, so their agreement shows little, and RPBE has no dispersion, so it binds large fragments too weakly. A star marks what is adsorbed. Each fragment is alone in its cell on a clean face, where a film that grows is crowded and rough. Energies are electronic, with no zero-point energy unless they say so. The slab is Ir96, with its lowest 64 atoms held, in a cell of 1.03 nm² by 30 Å, with a dipole correction. Its k-mesh is 2×2 shifted for structures and 3×3 shifted for energies, which are extrapolated from a Gaussian smearing of 0.2 eV. Each energy had a search for lower electronic states. rev-vdW-DF2's also tested for a magnet, and the other methods have spin only where it found one. Free molecules and solids were relaxed in rev-vdW-DF2 too, in cells and meshes of their own, and each method has one cutoff for them and the slab. Atoms count as bonded within 1.22 times the sum of their covalent radii plus 0.1 Å, and hollows of different stacking aren't told apart. Wavenumbers are with the slab held still, so by the reduced mass the stretch of a bond to one of its atoms is too low, by up to about half where that atom is much the lighter.", "search": "The learned potential PET-MAD relaxed 64 starts, which were made by docking it at random sites. It then tried 32 changes to the lowest. Another learned potential relaxed 96 more starts. DFT relaxed 6 of the proposed structures. Its state came from none of those searches' starts, but from a second search or a saddle's descent.", "known_errors": ["Against 9 binding energies of H, O and small molecules on Ru, Rh and Ir, derived from measurements, the mean absolute error was 0.33 eV (29% of the mean size) in rev-vdW-DF2, 0.49 (43%) in r²SCAN+rVV10, 0.33 (29%) in optB88-vdW and 0.29 (25%) in RPBE. In rev-vdW-DF2, all of them were too strong. RPBE's error is mostly that of NH₃ and two alkanes, which it binds too weakly or not at all. In rev-vdW-DF2, 7 differences between them of over 0.2 eV (0.61 on average) were 25% off, and 100% had the right sign. So rev-vdW-DF2 missed our pass mark (0.2 eV and 25%, with differences under 50% off and 85% right in sign). Trends between faces are barely tested. No measured case had a halogen, a precursor or a large ligand, or was on Mo or a compound.", "A random 75 early fragments were searched again, about three times as hard and from another seed. In rev-vdW-DF2 that found a state over 0.1 eV lower (3% of a mean formation energy) in 6 of them, by at most 0.8 eV. The larger ones among them had had about 50 to 65 starts on PET-MAD, where later ones have 112."], "adsorption_energy_eV": {"reaction": "HMe-amd(g) → HMe-amd*", "rev-vdW-DF2": -2.24, "r²SCAN+rVV10": -2.64, "optB88-vdW": -2.17, "RPBE": -0.35, "range": "2.29 eV, 124% of their mean size (0.47 eV without RPBE)", "signs": "agree"}, "formation_energy_eV": {"reaction": "4 CH4(g) + 2 NH3(g) → HMe-amd* + 6 H2(g)", "rev-vdW-DF2": 2.31, "r²SCAN+rVV10": 2.51, "optB88-vdW": 2.32, "RPBE": 4.97, "range": "2.66 eV, 88% of their mean size (0.20 eV without RPBE)", "signs": "agree"}, "desorption": {"about": "Whole, by detailed balance with an ideal gas, assuming that every collision sticks with no barrier, on 15 sites a nm². It may react sooner. The adsorbate's atoms vibrate harmonically on a rigid slab, with imaginary modes and those under 50 cm⁻¹ raised to that, which understates the entropy of what is loosely bound.", "°C": [200, 300, 400], "rev-vdW-DF2_zero_point_change_on_adsorbing_eV": 0.07, "free_energy_of_adsorption_at_10_Pa_eV": {"rev-vdW-DF2": [-0.61, -0.28, 0.05], "r²SCAN+rVV10": [-1.01, -0.68, -0.35], "optB88-vdW": [-0.55, -0.22, 0.11]}, "log10_rate_constant_per_s": {"rev-vdW-DF2": [-2.6, 1.4, 4.2], "r²SCAN+rVV10": [-6.9, -2.1, 1.2], "optB88-vdW": [-1.9, 2.0, 4.7], "range": [5.0, 4.1, 3.5]}, "unbound_at_this_structure_or_too_weakly_bound_for_a_rate_in": ["RPBE"]}, "in_rev-vdW-DF2": {"bonded": "N to 2 Ir; C to 1 Ir; N to 1 Ir", "bonds_to_the_slab_Å": {"N5–Ir(s)": [2.09, 2.21], "C6–Ir(s)": [2.08], "N11–Ir(s)": [2.2]}, "own_bonds_Å": {"C1–N5": 1.48, "N5–C6": 1.47, "C6–C7": 1.52, "C6–N11": 1.54, "N11–C13": 1.48}, "bader_charge_e": -0.18, "bader_charges_e": {"C1": 0.3, "N5": -0.91, "C6": 0.42, "C7": 0.02, "N11": -0.9, "C13": 0.3}, "work_function_eV": {"clean": 5.75, "with_it": 4.17}, "d_band_centre_of_the_bonded_atoms_when_clean_eV": -2.13, "largest_move_of_a_slab_atom_Å": 0.13, "wavenumbers_cm-1": "94 129 144 181 213 257 276 291 305 322 343 357 431 500 528 630 717 804 925 997 1005 1036 1063 1070 1090 1120 1134 1170 1345 1352 1379 1389 1406 1414 1420 1427 1441 1443 2897 2913 2938 2976 2999 3003 3008 3034 3038 3297", "poses_and_their_eV_above_it_on_the_structures_mesh": [["N to 2 Ir; C to 1 Ir; N to 1 Ir", 0.0], ["N to 1 Ir (×2); C to 1 Ir", 0.12], ["N to 2 Ir; C to 1 Ir; N to 1 Ir", 0.34], ["N to 1 Ir (×2)", 0.36]], "structure_Å": "C1 0.00 0.00 2.88; H2 0.02 1.05 2.54; H3 0.89 -0.20 3.49; H4 -0.91 -0.15 3.49; N5 -0.01 -0.88 1.69; C6 -0.20 -2.32 1.94; C7 0.67 -2.87 3.06; H8 0.64 -3.97 3.07; H9 1.71 -2.57 2.86; H10 0.37 -2.49 4.05; N11 -1.70 -2.60 2.13; H12 -2.16 -1.73 2.43; C13 -2.06 -3.69 3.07; H14 -1.72 -3.47 4.09; H15 -3.15 -3.80 3.04; H16 -1.61 -4.63 2.72; Ir(s) -1.19 -0.46 0.02; Ir(s) 1.50 -0.56 0.12; Ir(s) 0.22 -2.98 0.01; Ir(s) -2.50 -2.89 0.10"}, "run_times": ["a search for a fragment's poses with the learned potential PET-MAD (112 atoms): 276 s on 16 vCPUs (AMD EPYC).", "relaxations with a learned potential, and not DFT (112 atoms): 15 s on one shared H100.", "rev-vdW-DF2 relaxation of a slab, 7 runs (96 to 112 atoms): 58 to 1,167 s each on 16 vCPUs (AMD EPYC, Intel Xeon).", "rev-vdW-DF2 single point on a slab, with a search for lower electronic states, 3 runs (96 to 112 atoms): 37 to 625 s each on 16 vCPUs (AMD EPYC).", "r²SCAN+rVV10 single point on a slab, with a search for lower electronic states, 2 runs (96 to 112 atoms): 276 to 985 s each on 16 vCPUs (AMD EPYC, Intel Xeon).", "optB88-vdW single point on a slab, with a search for lower electronic states, 2 runs (96 to 112 atoms): 70 to 113 s each on 16 vCPUs (AMD EPYC, Intel Xeon).", "RPBE single point on a slab, with a search for lower electronic states, 2 runs (96 to 112 atoms): 52 to 87 s each on 16 vCPUs (AMD EPYC, Intel Xeon).", "rev-vdW-DF2 force constants of an adsorbate by finite differences in the DFT code, 3 runs (112 atoms): 775 to 1,609 s each on 16 vCPUs (AMD EPYC, Intel Xeon)."]}